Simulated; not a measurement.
{"formula": "Ni2VGa", "space_group": "Fm-3m", "property": "relaxed structure and ground state", "method": {"name": "vdW-DF-cx", "program": "VASP 6.6.1", "in_general": "The crystal is relaxed with density functional theory in VASP, a plane-wave PAW code, using vdW-DF-cx, a nonlocal van der Waals functional, with spin. DFT starts from a learned potential's guess (PET-MAD or PET-OMat) where that lies near the starting structure, and from the starting structure too where the guess goes far. A few collinear magnetic orders are tried wherever a moment survives, and the relaxation keeps the starting symmetry unless such an order lowers it. All this is at 0 K, for perfectly ordered crystals, without zero-point energy, spin–orbit coupling or a Hubbard U. VASP gives the energies, forces and stresses, and our own optimiser moves the atoms and the cell, with the stress corrected for the finite cutoff."}, "structure": {"cell": {"a": 5.737}, "sites": [["Ni", "8c", 0.25, 0.25, 0.25], ["V", "4a", 0, 0, 0], ["Ga", "4b", 0.5, 0.5, 0.5]], "relaxed_in": "vdW-DF-cx", "starting_structure": "a measured one from the Crystallography Open Database", "before_relaxation": {"space_group": "Fm-3m", "cell": {"a": 5.806}, "sites": [["Ni", "8c", 0.25, 0.25, 0.25], ["V", "4a", 0, 0, 0], ["Ga", "4b", 0.5, 0.5, 0.5]]}}, "values": {"volume_Å3_per_atom": 11.8, "density_g_per_cm3": 8.37, "formation_energy_eV_per_atom": -0.308, "band_gap_eV": 0.0, "magnetic_order": "none"}, "measured": ["Measured at an unlisted temperature: a = 5.806 Å (Dopovidi Akademii Nauk Ukrains'koi RSR, page 1329, 1962; COD 1522462). The relaxed volume is 3.5% smaller."], "notes_on_the_results": {"notes": ["Relaxed Ni₂VGa: space group Fm-3m, 4 atoms in the primitive cell, 11.80 Å³ per atom, 8.37 g/cm³", "Neighbours: Ni has 4 Ga at 2.48 Å, 4 V at 2.48 Å and 6 Ni at 2.87 Å. V has 8 Ni at 2.48 Å and 6 Ga at 2.87 Å. Ga has 8 Ni at 2.48 Å and 6 V at 2.87 Å.", "Formation energy: −0.308 eV per atom, from ferromagnetic fcc Ni (space group Fm-3m), bcc V (space group Im-3m) and α-Ga (space group Cmce).", "Magnetism: no moments. No lower state came from starting with parallel or opposed spins.", "Band gap (vdW-DF-cx): none, so it is a metal. The density of states at the Fermi level, averaged over about 0.1 eV, is 0.82 per eV per atom."]}, "run_times": {"this_calculation": ["VASP, vdW-DF-cx single point, 7 runs (light settings): from 26 s (4 atoms, 8×8×8 k-mesh, spin-polarised) to 2.4 min (8 atoms, 256 k-points, spin-polarised) on 16 vCPUs, summing to 7.5 min.", "The learned potential PET-OMat, finite-difference Hessian to precondition DFT's relaxation, 2 runs (4 atoms): 7 to 8 s each on 4 vCPUs (Intel Xeon).", "VASP, vdW-DF-cx relaxation, 2 runs (4 atoms, 3 steps): 1.8 min (432 k-points) and 4.0 min (13×13×13 k-mesh) on 16 vCPUs (AMD EPYC).", "VASP, vdW-DF-cx single point with band energies (4 atoms, 1,024 k-points, bands at 96 k-points): 43 s on 16 vCPUs (Intel Xeon).", "Together these used 3.7 vCPU-hours."]}}